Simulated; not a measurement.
{"formula": "NiPd8Ga2", "space_group": "C2/m", "property": "magnetic ground state among collinear orders", "method": {"name": "r²SCAN", "program": "dft", "known_error": "On metals of V to Ni other than oxides and halides in our tests, it told rightly whether a magnet has a net moment or is an antiferromagnet in 82 of 96, made strong magnets' net moments 14% too large on average, and gave moments to 13 of 22 that have no magnetic order. Its competing phases and elements may have used any of our builds. Put on one zero, their energies agreed within 0.13 meV per atom in nine of ten, but about one magnetic run in fifty ended in another state."}, "notes": ["The moments are spins alone, and a site's is that within a sphere whose radius is about 0.4 of its atom's shortest bond.", "A label such as Pd2 counts that element's sites, in the structure's order.", "Moments that are too large can reverse the polarisation's sign, as they do in iron.", "In our tests r²SCAN made most magnetic metals' net moments too large, a few by over half. A weak moment can be several times too large, and even a large one may not be real."], "caution": "Some of these results are doubtful; see the notes after them.", "values": {"magnetic_order": "ferromagnetic", "kind_of_order_is_decided_in_this_method": true, "net_moment_μB_per_formula_unit": 1.25, "magnetisation_T": 0.091, "site_moments_μB": {"Ni": 1.12, "Pd2": 0.05, "Pd4": 0.06}, "spin_polarisation_at_fermi_level_percent": -29, "list_of_orders": [{"order": "parallel spins", "energy_meV_per_magnetic_atom": 0}, {"order": "spins opposed in none of the Ni–Ni pairs at 4.04 Å, none at 6.17 Å and all at 7.07 Å", "energy_meV_per_magnetic_atom": 4.5}, {"order": "spins opposed in none of the Ni–Ni pairs at 4.04 Å, all at 6.17 Å and all at 7.07 Å", "energy_meV_per_magnetic_atom": 11.4}, {"order": "spins opposed in none of the Ni–Ni pairs at 4.04 Å, all at 6.17 Å and none at 7.07 Å", "energy_meV_per_magnetic_atom": 12.1}, {"order": "spins opposed in all of the Ni–Ni pairs at 4.04 Å, none at 6.17 Å and half at 7.07 Å", "energy_meV_per_magnetic_atom": 19.8}]}, "structure": {"cell": {"a": 13.53, "b": 4.039, "c": 6.181, "beta": 109.3}, "sites": [["Ni", "2a", 0, 0, 0], ["Pd", "4i", 0.1029, 0, 0.4629], ["Pd", "4i", 0.1744, 0, 0.9293], ["Pd", "4i", 0.3472, 0, 0.7854], ["Pd", "4i", 0.4603, 0, 0.264], ["Ga", "4i", 0.2842, 0, 0.3409]], "relaxed_in": "r²SCAN", "starting_structure": "a calculated one from the Alexandria database"}, "ground_state": {"method": "r²SCAN", "program": "dft", "energy_above_hull_meV_per_atom": 48}, "notes_on_the_results": {"notes": ["By their coarse meshes of k-points, the list's energies can be several meV off.", "The polarisation is averaged over about 0.1 eV, and is negative since it favours the minority spin.", "This is the lowest state found from eight collinear starts. The list's distances and energies, per Ni, are from rougher runs with fewer k-points, on the structure relaxed from parallel spins. With the two compared states relaxed and with the full k-points, the best other state lies 4.8 meV per Ni higher. The list leaves out further states, from +18.1 up."]}}